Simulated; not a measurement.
{"series": "A free film of a compound in the phase tetragonal (P4₂/nmc) with (110) faces, 6 layers of cations thick, at its crystal's own lattice, with 1 × (NH3 taken up) on each face of the cell", "what_changes": "the compound", "about": "These values are gathered from the members' own records, and the series may have further members that aren't given here. A pair of members is compared in the methods that have both. The methods disagree on it if two put it in opposite orders, each by more than any stated margin, and it's otherwise too close to tell if one is within that margin. Signs are counted likewise. A percentage is null where the mean size is within the margin. Agreement between methods doesn't show that they're right.", "quantities": [{"quantity": "the mean surface energy of its two faces, against free NH3 at 0 K, in J/m²", "methods_and_checks": ["Single points, in VASP unless another code is named, on r²SCAN+rVV10 structures that the learned potential PET-MAD searched, at 0 K with static nuclei. One-shot HSE06 is HSE06's energy and levels on r²SCAN+rVV10's orbitals, without self-consistency. r²SCAN+rVV10's adsorption energies of water, with no vibrations, against 10 heats measured on oxides' powders: 39% off on average (our mark is 25%), and 10 are too large in size; the changes between them are 59% off (mark 50%), and 26 of 33 go the right way. This missed our marks. r²SCAN+rVV10's adsorption energies of water and ammonia, with no vibrations, against 6 from thermal desorption off single faces of TiO2 and MgO: 24% off on average (our mark is 25%), and 5 are too large in size; the changes between them are 40% off (mark 50%), and 6 of 6 go the right way. This met our marks. r²SCAN+rVV10's surface energies with water, against 7 measured on powders: 62% off on average (our mark is 25%), and 0 are too large in size; the changes between them are 92% off (mark 50%), and 13 of 17 go the right way. This missed our marks. A search with twice the effort, from another seed, found a lower form, by over 0.02 J/m², in 3 of 34 films with an ending or moved ions that keep their phase. The largest gain was 0.09 J/m², or 8% of their mean surface energy. The records give the forms so found, but a film with no such start may have missed as much."], "members": [{"member": "HfO2", "note": "A film that we count as having left this phase is 0.81 J/m² lower in r²SCAN+rVV10. Any faces with which it leaves its phase are passed over, so its faces needn't be those that it has at other thicknesses.", "r²SCAN+rVV10": 1.412, "r²SCAN": 1.264, "PBEsol": 1.143, "LDA": 1.117, "one-shot HSE06": 1.214, "HSE06": 1.208}, {"member": "ZrO2", "note": "A film that we count as having left this phase is 0.62 J/m² lower in r²SCAN+rVV10. Any faces with which it leaves its phase are passed over, so its faces needn't be those that it has at other thicknesses. The bare film that its change counts from is only metastable, 0.54 J/m² over one that has left the phase, in r²SCAN+rVV10.", "r²SCAN+rVV10": 1.397, "r²SCAN": 1.266, "PBEsol": 1.154, "LDA": 1.132, "one-shot HSE06": 1.23, "HSE06": 1.226}, {"member": "Hf0.5Zr0.5O2", "note": "A film that we count as having left this phase is 0.67 J/m² lower in r²SCAN+rVV10. Any faces with which it leaves its phase are passed over, so its faces needn't be those that it has at other thicknesses. The bare film that its change counts from is only metastable, 0.64 J/m² over one that has left the phase, in r²SCAN+rVV10.", "r²SCAN+rVV10": 1.359, "r²SCAN": 1.218, "PBEsol": 1.112, "LDA": 1.088, "one-shot HSE06": 1.181, "HSE06": 1.175}], "agreement": {"margin": 0.02, "all methods": {"on_each_member's_sign": {"agree": 3, "disagree": 0}, "on_each_pair's_order": {"agree": 2, "disagree": 0, "too_close_to_tell": 1}}, "r²SCAN against r²SCAN+rVV10": {"on_each_member's_sign": {"agree": 3, "disagree": 0}, "on_each_pair's_order": {"agree": 2, "disagree": 0, "too_close_to_tell": 1}, "mean_difference": -0.14, "mean_absolute_difference_as_percent_of_the_mean_size": 10.1, "mean_absolute_difference_in_changes_between_members_as_percent_of_their_mean_size": 32.1}, "PBEsol against r²SCAN+rVV10": {"on_each_member's_sign": {"agree": 3, "disagree": 0}, "on_each_pair's_order": {"agree": 2, "disagree": 0, "too_close_to_tell": 1}, "mean_difference": -0.253, "mean_absolute_difference_as_percent_of_the_mean_size": 18.2, "mean_absolute_difference_in_changes_between_members_as_percent_of_their_mean_size": 49.1}, "LDA against r²SCAN+rVV10": {"on_each_member's_sign": {"agree": 3, "disagree": 0}, "on_each_pair's_order": {"agree": 2, "disagree": 0, "too_close_to_tell": 1}, "mean_difference": -0.277, "mean_absolute_difference_as_percent_of_the_mean_size": 19.9, "mean_absolute_difference_in_changes_between_members_as_percent_of_their_mean_size": 56.6}, "one-shot HSE06 against r²SCAN+rVV10": {"on_each_member's_sign": {"agree": 3, "disagree": 0}, "on_each_pair's_order": {"agree": 2, "disagree": 0, "too_close_to_tell": 1}, "mean_difference": -0.181, "mean_absolute_difference_as_percent_of_the_mean_size": 13.0, "mean_absolute_difference_in_changes_between_members_as_percent_of_their_mean_size": 58.5}, "HSE06 against r²SCAN+rVV10": {"on_each_member's_sign": {"agree": 3, "disagree": 0}, "on_each_pair's_order": {"agree": 2, "disagree": 0, "too_close_to_tell": 1}, "mean_difference": -0.186, "mean_absolute_difference_as_percent_of_the_mean_size": 13.4, "mean_absolute_difference_in_changes_between_members_as_percent_of_their_mean_size": 62.3}}}, {"quantity": "the film's energy over the compound's usual crystal, against free NH3 at 0 K, in meV per cation", "methods_and_checks": ["Single points, in VASP unless another code is named, on r²SCAN+rVV10 structures that the learned potential PET-MAD searched, at 0 K with static nuclei. One-shot HSE06 is HSE06's energy and levels on r²SCAN+rVV10's orbitals, without self-consistency. r²SCAN+rVV10's adsorption energies of water, with no vibrations, against 10 heats measured on oxides' powders: 39% off on average (our mark is 25%), and 10 are too large in size; the changes between them are 59% off (mark 50%), and 26 of 33 go the right way. This missed our marks. r²SCAN+rVV10's adsorption energies of water and ammonia, with no vibrations, against 6 from thermal desorption off single faces of TiO2 and MgO: 24% off on average (our mark is 25%), and 5 are too large in size; the changes between them are 40% off (mark 50%), and 6 of 6 go the right way. This met our marks. r²SCAN+rVV10's surface energies with water, against 7 measured on powders: 62% off on average (our mark is 25%), and 0 are too large in size; the changes between them are 92% off (mark 50%), and 13 of 17 go the right way. This missed our marks. A search with twice the effort, from another seed, found a lower form, by over 0.02 J/m², in 3 of 34 films with an ending or moved ions that keep their phase. The largest gain was 0.09 J/m², or 8% of their mean surface energy. The records give the forms so found, but a film with no such start may have missed as much."], "members": [{"member": "HfO2", "note": "A film that we count as having left this phase is 0.81 J/m² lower in r²SCAN+rVV10. Any faces with which it leaves its phase are passed over, so its faces needn't be those that it has at other thicknesses.", "r²SCAN+rVV10": 509.6, "r²SCAN": 489.5, "PBEsol": 443.9, "LDA": 416.7, "one-shot HSE06": 483.9, "HSE06": 481.6}, {"member": "ZrO2", "note": "A film that we count as having left this phase is 0.62 J/m² lower in r²SCAN+rVV10. Any faces with which it leaves its phase are passed over, so its faces needn't be those that it has at other thicknesses. The bare film that its change counts from is only metastable, 0.54 J/m² over one that has left the phase, in r²SCAN+rVV10.", "r²SCAN+rVV10": 445.3, "r²SCAN": 428.2, "PBEsol": 396.2, "LDA": 366.2, "one-shot HSE06": 435.1, "HSE06": 432.8}, {"member": "Hf0.5Zr0.5O2", "note": "A film that we count as having left this phase is 0.67 J/m² lower in r²SCAN+rVV10. Any faces with which it leaves its phase are passed over, so its faces needn't be those that it has at other thicknesses. The bare film that its change counts from is only metastable, 0.64 J/m² over one that has left the phase, in r²SCAN+rVV10.", "r²SCAN+rVV10": 465.7, "r²SCAN": 446.5, "PBEsol": 410.0, "LDA": 381.4, "one-shot HSE06": 448.1, "HSE06": 445.5}], "agreement": {"margin": 3.0, "all methods": {"on_each_member's_sign": {"agree": 3, "disagree": 0}, "on_each_pair's_order": {"agree": 3, "disagree": 0}}, "r²SCAN against r²SCAN+rVV10": {"on_each_member's_sign": {"agree": 3, "disagree": 0}, "on_each_pair's_order": {"agree": 3, "disagree": 0}, "mean_difference": -18.8, "mean_absolute_difference_as_percent_of_the_mean_size": 4.0, "mean_absolute_difference_in_changes_between_members_as_percent_of_their_mean_size": 4.7}, "PBEsol against r²SCAN+rVV10": {"on_each_member's_sign": {"agree": 3, "disagree": 0}, "on_each_pair's_order": {"agree": 3, "disagree": 0}, "mean_difference": -56.8, "mean_absolute_difference_as_percent_of_the_mean_size": 12.0, "mean_absolute_difference_in_changes_between_members_as_percent_of_their_mean_size": 25.8}, "LDA against r²SCAN+rVV10": {"on_each_member's_sign": {"agree": 3, "disagree": 0}, "on_each_pair's_order": {"agree": 3, "disagree": 0}, "mean_difference": -85.4, "mean_absolute_difference_as_percent_of_the_mean_size": 18.0, "mean_absolute_difference_in_changes_between_members_as_percent_of_their_mean_size": 21.5}, "one-shot HSE06 against r²SCAN+rVV10": {"on_each_member's_sign": {"agree": 3, "disagree": 0}, "on_each_pair's_order": {"agree": 3, "disagree": 0}, "mean_difference": -17.8, "mean_absolute_difference_as_percent_of_the_mean_size": 3.8, "mean_absolute_difference_in_changes_between_members_as_percent_of_their_mean_size": 24.1}, "HSE06 against r²SCAN+rVV10": {"on_each_member's_sign": {"agree": 3, "disagree": 0}, "on_each_pair's_order": {"agree": 3, "disagree": 0}, "mean_difference": -20.2, "mean_absolute_difference_as_percent_of_the_mean_size": 4.3, "mean_absolute_difference_in_changes_between_members_as_percent_of_their_mean_size": 24.1}}}, {"quantity": "the film's gap, in eV", "methods_and_checks": ["Single points, in VASP unless another code is named, on r²SCAN+rVV10 structures that the learned potential PET-MAD searched, at 0 K with static nuclei. One-shot HSE06 is HSE06's energy and levels on r²SCAN+rVV10's orbitals, without self-consistency. The crystals' ionisation energies in HSE06, one-shot or self-consistent, against 9 from photoemission on oxides and GaN: 7% off on average (our mark is 10%), and 3 are too large in size; the changes between them are 71% off (mark 50%), and 24 of 27 go the right way. This missed our marks. A search with twice the effort, from another seed, found a lower form, by over 0.02 J/m², in 3 of 34 films with an ending or moved ions that keep their phase. The largest gain was 0.09 J/m², or 8% of their mean surface energy. The records give the forms so found, but a film with no such start may have missed as much. With hydrogen on the faces, the levels depend on which of several nearly tied arrangements is lowest. In 33 of our first 94 watered films with several forms, those within 0.1 eV of each other differed by over 0.5 eV in the vacuum's step, and by up to 1.9 eV, or 30% of an ionisation energy. One-shot gaps are wider than self-consistent ones by 10% in TiO2, 32% in CeO2, and within 5% of them in our other compounds that had both."], "members": [{"member": "HfO2", "note": "A film that we count as having left this phase is 0.81 J/m² lower in r²SCAN+rVV10. Any faces with which it leaves its phase are passed over, so its faces needn't be those that it has at other thicknesses.", "r²SCAN+rVV10": 4.5, "one-shot HSE06": 5.63, "HSE06": 5.51}, {"member": "ZrO2", "note": "A film that we count as having left this phase is 0.62 J/m² lower in r²SCAN+rVV10. Any faces with which it leaves its phase are passed over, so its faces needn't be those that it has at other thicknesses. The bare film that its change counts from is only metastable, 0.54 J/m² over one that has left the phase, in r²SCAN+rVV10.", "r²SCAN+rVV10": 4.13, "one-shot HSE06": 5.34, "HSE06": 5.24}, {"member": "Hf0.5Zr0.5O2", "note": "A film that we count as having left this phase is 0.67 J/m² lower in r²SCAN+rVV10. Any faces with which it leaves its phase are passed over, so its faces needn't be those that it has at other thicknesses. The bare film that its change counts from is only metastable, 0.64 J/m² over one that has left the phase, in r²SCAN+rVV10.", "r²SCAN+rVV10": 4.14, "one-shot HSE06": 5.38, "HSE06": 5.26}], "agreement": {"margin": 0.05, "all methods": {"on_each_member's_sign": {"agree": 3, "disagree": 0}, "on_each_pair's_order": {"agree": 2, "disagree": 0, "too_close_to_tell": 1}}, "one-shot HSE06 against r²SCAN+rVV10": {"on_each_member's_sign": {"agree": 3, "disagree": 0}, "on_each_pair's_order": {"agree": 2, "disagree": 0, "too_close_to_tell": 1}, "mean_difference": 1.19, "mean_absolute_difference_as_percent_of_the_mean_size": 28.0, "mean_absolute_difference_in_changes_between_members_as_percent_of_their_mean_size": 29.7}, "HSE06 against r²SCAN+rVV10": {"on_each_member's_sign": {"agree": 3, "disagree": 0}, "on_each_pair's_order": {"agree": 2, "disagree": 0, "too_close_to_tell": 1}, "mean_difference": 1.08, "mean_absolute_difference_as_percent_of_the_mean_size": 25.4, "mean_absolute_difference_in_changes_between_members_as_percent_of_their_mean_size": 29.7}}}, {"quantity": "the crystal's ionisation energy through the film's faces, as their mean, in eV", "methods_and_checks": ["Single points, in VASP unless another code is named, on r²SCAN+rVV10 structures that the learned potential PET-MAD searched, at 0 K with static nuclei. One-shot HSE06 is HSE06's energy and levels on r²SCAN+rVV10's orbitals, without self-consistency. The crystals' ionisation energies in HSE06, one-shot or self-consistent, against 9 from photoemission on oxides and GaN: 7% off on average (our mark is 10%), and 3 are too large in size; the changes between them are 71% off (mark 50%), and 24 of 27 go the right way. This missed our marks. A search with twice the effort, from another seed, found a lower form, by over 0.02 J/m², in 3 of 34 films with an ending or moved ions that keep their phase. The largest gain was 0.09 J/m², or 8% of their mean surface energy. The records give the forms so found, but a film with no such start may have missed as much. With hydrogen on the faces, the levels depend on which of several nearly tied arrangements is lowest. In 33 of our first 94 watered films with several forms, those within 0.1 eV of each other differed by over 0.5 eV in the vacuum's step, and by up to 1.9 eV, or 30% of an ionisation energy. One-shot gaps are wider than self-consistent ones by 10% in TiO2, 32% in CeO2, and within 5% of them in our other compounds that had both."], "members": [{"member": "HfO2", "note": "A film that we count as having left this phase is 0.81 J/m² lower in r²SCAN+rVV10. Any faces with which it leaves its phase are passed over, so its faces needn't be those that it has at other thicknesses.", "r²SCAN+rVV10": 6.74, "one-shot HSE06": 7.45, "HSE06": 7.46}, {"member": "ZrO2", "note": "A film that we count as having left this phase is 0.62 J/m² lower in r²SCAN+rVV10. Any faces with which it leaves its phase are passed over, so its faces needn't be those that it has at other thicknesses. The bare film that its change counts from is only metastable, 0.54 J/m² over one that has left the phase, in r²SCAN+rVV10.", "r²SCAN+rVV10": 6.7, "one-shot HSE06": 7.42, "HSE06": 7.41}, {"member": "Hf0.5Zr0.5O2", "note": "A film that we count as having left this phase is 0.67 J/m² lower in r²SCAN+rVV10. Any faces with which it leaves its phase are passed over, so its faces needn't be those that it has at other thicknesses. The bare film that its change counts from is only metastable, 0.64 J/m² over one that has left the phase, in r²SCAN+rVV10.", "r²SCAN+rVV10": 6.71, "one-shot HSE06": 7.42, "HSE06": 7.41}], "agreement": {"margin": 0.05, "all methods": {"on_each_member's_sign": {"agree": 3, "disagree": 0}, "on_each_pair's_order": {"agree": 0, "disagree": 0, "too_close_to_tell": 3}}, "one-shot HSE06 against r²SCAN+rVV10": {"on_each_member's_sign": {"agree": 3, "disagree": 0}, "on_each_pair's_order": {"agree": 0, "disagree": 0, "too_close_to_tell": 3}, "mean_difference": 0.713, "mean_absolute_difference_as_percent_of_the_mean_size": 10.6, "mean_absolute_difference_in_changes_between_members_as_percent_of_their_mean_size": null}, "HSE06 against r²SCAN+rVV10": {"on_each_member's_sign": {"agree": 3, "disagree": 0}, "on_each_pair's_order": {"agree": 0, "disagree": 0, "too_close_to_tell": 3}, "mean_difference": 0.71, "mean_absolute_difference_as_percent_of_the_mean_size": 10.6, "mean_absolute_difference_in_changes_between_members_as_percent_of_their_mean_size": null}}}, {"quantity": "the energy of the change from the bare film, against free NH3 at 0 K, in eV for each (NH3 taken up)", "methods_and_checks": ["Single points, in VASP unless another code is named, on r²SCAN+rVV10 structures that the learned potential PET-MAD searched, at 0 K with static nuclei. One-shot HSE06 is HSE06's energy and levels on r²SCAN+rVV10's orbitals, without self-consistency. r²SCAN+rVV10's adsorption energies of water, with no vibrations, against 10 heats measured on oxides' powders: 39% off on average (our mark is 25%), and 10 are too large in size; the changes between them are 59% off (mark 50%), and 26 of 33 go the right way. This missed our marks. r²SCAN+rVV10's adsorption energies of water and ammonia, with no vibrations, against 6 from thermal desorption off single faces of TiO2 and MgO: 24% off on average (our mark is 25%), and 5 are too large in size; the changes between them are 40% off (mark 50%), and 6 of 6 go the right way. This met our marks. r²SCAN+rVV10's surface energies with water, against 7 measured on powders: 62% off on average (our mark is 25%), and 0 are too large in size; the changes between them are 92% off (mark 50%), and 13 of 17 go the right way. This missed our marks. A search with twice the effort, from another seed, found a lower form, by over 0.02 J/m², in 3 of 34 films with an ending or moved ions that keep their phase. The largest gain was 0.09 J/m², or 8% of their mean surface energy. The records give the forms so found, but a film with no such start may have missed as much."], "members": [{"member": "HfO2", "note": "A film that we count as having left this phase is 0.81 J/m² lower in r²SCAN+rVV10. Any faces with which it leaves its phase are passed over, so its faces needn't be those that it has at other thicknesses.", "r²SCAN+rVV10": -1.419, "r²SCAN": -1.194, "PBEsol": -1.268, "LDA": -1.845, "one-shot HSE06": -1.057, "HSE06": -1.061}, {"member": "ZrO2", "note": "A film that we count as having left this phase is 0.62 J/m² lower in r²SCAN+rVV10. Any faces with which it leaves its phase are passed over, so its faces needn't be those that it has at other thicknesses. The bare film that its change counts from is only metastable, 0.54 J/m² over one that has left the phase, in r²SCAN+rVV10.", "r²SCAN+rVV10": -1.222, "r²SCAN": -1.004, "PBEsol": -1.107, "LDA": -1.685, "one-shot HSE06": -0.916, "HSE06": -0.922}, {"member": "Hf0.5Zr0.5O2", "note": "A film that we count as having left this phase is 0.67 J/m² lower in r²SCAN+rVV10. Any faces with which it leaves its phase are passed over, so its faces needn't be those that it has at other thicknesses. The bare film that its change counts from is only metastable, 0.64 J/m² over one that has left the phase, in r²SCAN+rVV10.", "r²SCAN+rVV10": -1.364, "r²SCAN": -1.148, "PBEsol": -1.228, "LDA": -1.802, "one-shot HSE06": -1.034, "HSE06": -1.04}], "agreement": {"margin": 0.03, "all methods": {"on_each_member's_sign": {"agree": 3, "disagree": 0}, "on_each_pair's_order": {"agree": 2, "disagree": 0, "too_close_to_tell": 1}}, "r²SCAN against r²SCAN+rVV10": {"on_each_member's_sign": {"agree": 3, "disagree": 0}, "on_each_pair's_order": {"agree": 3, "disagree": 0}, "mean_difference": 0.22, "mean_absolute_difference_as_percent_of_the_mean_size": 16.5, "mean_absolute_difference_in_changes_between_members_as_percent_of_their_mean_size": 4.6}, "PBEsol against r²SCAN+rVV10": {"on_each_member's_sign": {"agree": 3, "disagree": 0}, "on_each_pair's_order": {"agree": 3, "disagree": 0}, "mean_difference": 0.134, "mean_absolute_difference_as_percent_of_the_mean_size": 10.0, "mean_absolute_difference_in_changes_between_members_as_percent_of_their_mean_size": 18.3}, "LDA against r²SCAN+rVV10": {"on_each_member's_sign": {"agree": 3, "disagree": 0}, "on_each_pair's_order": {"agree": 3, "disagree": 0}, "mean_difference": -0.442, "mean_absolute_difference_as_percent_of_the_mean_size": 33.1, "mean_absolute_difference_in_changes_between_members_as_percent_of_their_mean_size": 18.8}, "one-shot HSE06 against r²SCAN+rVV10": {"on_each_member's_sign": {"agree": 3, "disagree": 0}, "on_each_pair's_order": {"agree": 2, "disagree": 0, "too_close_to_tell": 1}, "mean_difference": 0.333, "mean_absolute_difference_as_percent_of_the_mean_size": 24.9, "mean_absolute_difference_in_changes_between_members_as_percent_of_their_mean_size": 28.4}, "HSE06 against r²SCAN+rVV10": {"on_each_member's_sign": {"agree": 3, "disagree": 0}, "on_each_pair's_order": {"agree": 2, "disagree": 0, "too_close_to_tell": 1}, "mean_difference": 0.327, "mean_absolute_difference_as_percent_of_the_mean_size": 24.5, "mean_absolute_difference_in_changes_between_members_as_percent_of_their_mean_size": 29.4}}}, {"quantity": "the mean surface stress, in N/m", "methods_and_checks": ["Single points, in VASP unless another code is named, on r²SCAN+rVV10 structures that the learned potential PET-MAD searched, at 0 K with static nuclei. One-shot HSE06 is HSE06's energy and levels on r²SCAN+rVV10's orbitals, without self-consistency. It hasn't been checked against measurements. A search with twice the effort, from another seed, found a lower form, by over 0.02 J/m², in 3 of 34 films with an ending or moved ions that keep their phase. The largest gain was 0.09 J/m², or 8% of their mean surface energy. The records give the forms so found, but a film with no such start may have missed as much."], "members": [{"member": "HfO2", "note": "A film that we count as having left this phase is 0.81 J/m² lower in r²SCAN+rVV10. Any faces with which it leaves its phase are passed over, so its faces needn't be those that it has at other thicknesses.", "r²SCAN+rVV10": -0.56}, {"member": "ZrO2", "note": "A film that we count as having left this phase is 0.62 J/m² lower in r²SCAN+rVV10. Any faces with which it leaves its phase are passed over, so its faces needn't be those that it has at other thicknesses. The bare film that its change counts from is only metastable, 0.54 J/m² over one that has left the phase, in r²SCAN+rVV10.", "r²SCAN+rVV10": -0.14}, {"member": "Hf0.5Zr0.5O2", "note": "A film that we count as having left this phase is 0.67 J/m² lower in r²SCAN+rVV10. Any faces with which it leaves its phase are passed over, so its faces needn't be those that it has at other thicknesses. The bare film that its change counts from is only metastable, 0.64 J/m² over one that has left the phase, in r²SCAN+rVV10.", "r²SCAN+rVV10": -0.6}]}]}